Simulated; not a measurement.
{"formula": "LiPd5Tl2", "space_group": "I4/mmm", "property": "relaxed structure and formation energy", "method": {"name": "r²SCAN", "program": "dft", "known_error": "On alloys and other crystals with few anions or none in our tests, it missed measured formation enthalpies by 0.05 eV per atom and volumes by 1.5% on average. Its competing phases and elements may have used any of our builds. Put on one zero, their energies agreed within 0.13 meV per atom in nine of ten, but about one magnetic run in fifty ended in another state."}, "notes": ["A learned potential took the relaxation's first steps, and DFT finished it. No distortion of lower symmetry was looked for, except any that an order of spins or orbitals brings, so the crystal may be unstable against one.", "The values with spin–orbit coupling rest on a further run, with no atom moved. All the others leave it out.", "The hull is built from a list of measured and predicted phases of these elements, in the same method. Most of those were relaxed by a learned potential and then loosely by DFT, which in a few left the potential's cell as it was.", "In our tests the cohesive energies of 22 transition metals missed by 0.4 eV per atom on average, and a compound carries its elements' errors in proportion.", "Without spin–orbit coupling, which lowers free atoms of Tl, Pb, Bi and Po, the cohesive energy is too high.", "The states at the Fermi level are averaged over about 0.1 eV.", "A label such as Pd1 counts that element's sites, in the structure's order.", "The formation energy is relative to bcc Li, fcc Pd (ferromagnetic in r²SCAN, unlike the real metal; the moments lower that metal by about 10 meV per Pd atom) and hcp Tl.", "Our list of phases has no other structure of this formula, so none was compared."], "structure": {"cell": {"a": 5.851, "c": 7.671}, "sites": [["Li", "2a", 0, 0, 0], ["Pd", "2b", 0, 0, 0.5], ["Pd", "8f", 0.25, 0.25, 0.25], ["Tl", "4c", 0, 0.5, 0]], "relaxed_in": "r²SCAN", "before_relaxation": {"source": "a calculated one from the Alexandria database", "space_group": "I4/mmm", "cell": {"a": 5.886, "c": 7.79}, "sites": [["Li", "2a", 0, 0, 0], ["Pd", "2b", 0, 0, 0.5], ["Pd", "8f", 0.25, 0.25, 0.25], ["Tl", "4c", 0, 0.5, 0]]}}, "values": {"formation_energy_eV_per_atom": -0.325, "energy_above_hull_meV_per_atom": 12, "cohesive_energy_eV_per_atom": 3.61, "band_gap_eV": 0.0, "states_at_fermi_level_per_eV_per_atom": 0.41, "unenhanced_sommerfeld_coefficient_mJ_per_K2_per_mol_of_atoms": 0.97, "density_g_per_cm3": 11.98, "volume_Å3_per_atom": 16.42, "magnetic_order": "none", "formation_energy_with_spin_orbit_eV_per_atom": -0.332, "band_gap_with_spin_orbit_eV": 0.0, "states_at_fermi_level_with_spin_orbit_per_eV_per_atom": 0.42, "dimensions_of_bonding": 3, "is_polar": false, "nearest_neighbours_Å": {"Li–Pd": 2.82, "Pd–Pd": 2.82, "Pd–Tl": 2.82}, "neighbours": {"Li": "8 Pd at 2.82 Å and 4 Tl at 2.93 Å [cuboctahedron]", "Pd1": "8 Pd at 2.82 Å and 4 Tl at 2.93 Å [cuboctahedron]", "Pd2": "2 Li at 2.82 Å, 6 Pd (2 at 2.82 and 4 at 2.93 Å) and 4 Tl at 2.82 Å [cuboctahedron]", "Tl": "10 Pd (8 at 2.82 and 2 at 2.93 Å) and 2 Li at 2.93 Å [cuboctahedron]"}, "shortest_distances_of_other_pairs_Å": {"Tl–Tl": 3.84}, "lowest_mixture_of_other_formulas": [{"formula": "Li2Pd7Tl3", "space_group": "Fmmm", "share_of_atoms": 0.75, "formation_energy_eV_per_atom": -0.366, "structure_is_from": "Alexandria"}, {"formula": "Pd3Tl", "space_group": "I4/mmm", "share_of_atoms": 0.25, "formation_energy_eV_per_atom": -0.248, "structure_is_from": "the Materials Project"}], "energy_above_that_mixture_meV_per_atom": 12}, "notes_on_the_results": {"notes": ["The relaxed crystal is itself among the listed phases, one from Alexandria.", "No lower state came from starting with parallel spins."]}, "run_times": {"relaxation_and_ground_state": ["The learned potential PET-MAD, first guess at the structure, which DFT may not use (8 atoms): 12 s on 4 vCPUs (AMD EPYC).", "r²SCAN single point, 5 runs (8 atoms): from 8 s (75 k-points, spin-polarised) to 17 s (7×7×7 k-mesh, spin-polarised, light settings) on 4 vCPUs (Intel Xeon), summing to 60 s.", "r²SCAN relaxation (8 atoms, 7×7×7 k-mesh, 5 steps): 12 s on 4 vCPUs (Intel Xeon).", "r²SCAN single point with band energies (8 atoms, 7×7×7 k-mesh, bands at 150 k-points): 24 s on 4 vCPUs (Intel Xeon).", "r²SCAN single point with density of states (8 atoms, 5×5×5 k-mesh, 10×10×10 k-mesh for the density of states): 14 s on 4 vCPUs (Intel Xeon).", "r²SCAN+SOC single point with density of states (8 atoms, 5×5×5 k-mesh, 10×10×10 k-mesh for the density of states): 21 s on 16 vCPUs (Intel Xeon).", "Together these used 14 vCPU-minutes."]}}